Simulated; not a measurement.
{"formula": "Sr2Cu2CoO2Se2", "space_group": "I4/mmm", "property": "electric field gradients and quadrupole couplings", "method": {"name": "r²SCAN", "program": "dft", "known_error": "In our tests on 74 crystals, none a known magnet or with a U, 83 quadrupole couplings lay typically 10% from the measured ones, but small ones can be far off, and in four salts with nearly degenerate d orbitals Fe's Mössbauer splittings were mostly 1.6 to 3 times too large."}, "notes": ["The gradients are for atoms at rest. Vzz is the tensor's principal value of largest size. A coupling is the size of eQVzz/h, for the isotope's tabulated quadrupole moment Q (Stone, IAEA, INDC(NDS)-0833, 2021).", "The gradients are those of the magnetic state, whose order, uneven filling of the orbitals or slight distortion can give a site a gradient or an asymmetry that the structure's symmetry forbids. Where it makes a site's atoms differ, the largest is given. An NQR line leaves out the hyperfine field of that order, which would split it.", "The remaining notes are on the crystal's structure and ground state.", "r²SCAN can choose the wrong magnetic order, or give one to a crystal that really has none."], "caution": "The crystal's structure or ground state is in some doubt; see the notes after the results.", "values": {"sites": {"Sr": {"Vzz_1e21_V_per_m2": 1.18, "asymmetry": 0.0, "isotope": "87Sr", "quadrupole_coupling_size_MHz": 8.71, "highest_NQR_line_MHz": 1.45}, "Cu": {"Vzz_1e21_V_per_m2": -0.163, "asymmetry": 0.07, "Vzz_axis": "along c", "isotope": "63Cu", "quadrupole_coupling_size_MHz": 0.866, "highest_NQR_line_MHz": 0.433}, "Co": {"Vzz_1e21_V_per_m2": -5.96, "asymmetry": 0.0, "isotope": "59Co", "quadrupole_coupling_size_MHz": 60.6, "highest_NQR_line_MHz": 13.0}, "O": {"Vzz_1e21_V_per_m2": 5.99, "asymmetry": 0.06, "isotope": "17O", "quadrupole_coupling_size_MHz": 3.71, "highest_NQR_line_MHz": 1.11}, "Se": {"Vzz_1e21_V_per_m2": 5.29, "asymmetry": 0.0}}}, "structure": {"cell": {"a": 4.031, "c": 18.382}, "sites": [["Sr", "4e", 0, 0, 0.4119], ["Cu", "4d", 0, 0.5, 0.25], ["Co", "2a", 0, 0, 0], ["O", "4c", 0, 0.5, 0], ["Se", "4e", 0, 0, 0.1689]], "relaxed_in": "r²SCAN", "starting_structure": "a measured one from the Crystallography Open Database"}, "ground_state": {"method": "r²SCAN", "program": "dft", "energy_above_hull_meV_per_atom": 36, "magnetic_order": "antiferromagnetic"}, "notes_on_the_results": {"notes": ["By Löwdin's projections, Cu's d orbitals hold 9.85 electrons, and dxy + dx²−y² − (dxz + dyz)/2 − dz² is 0.00, with z along the axis of Vzz. These counts move charge from anions to cations, so they compare only between sites with like neighbours, and to about 0.03 electron. A positive imbalance makes Vzz more positive, but uneven p orbitals, which aren't counted, often outweigh it.", "The remaining notes are on the crystal's structure and ground state.", "Without a U, the gap in r²SCAN of a compound with moments on an open d shell can be several times too narrow."]}, "run_times": {"this_property": ["r²SCAN single point with electric field gradients (18 atoms, 128 k-points, spin-polarised): 1.8 min on 16 vCPUs (AMD EPYC).", "r²SCAN single point (18 atoms, 128 k-points, spin-polarised): 1.8 min on 16 vCPUs (AMD EPYC).", "Together these used 58 vCPU-minutes."]}}